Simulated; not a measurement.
{"formula": "AgGaSnSe4", "space_group": "I-4", "property": "Bader charges", "method": {"name": "r²SCAN+rVV10, with Bader's analysis of the density", "program": "our DFT code", "known_error": "In our tests on over 100 crystals, our DFT code's and VASP's mean charges of an element differed by 0.01 e in the median, and by about 0.3 e at most, in perchlorates, where our DFT code's match a calculation with all the electrons."}, "notes": ["A Bader charge is not an oxidation state: in a salt it's usually smaller, and in an alloy it also counts how the atoms share the space.", "Our own script averages the atoms' charges, and gives any maximum of the density on a bond between two like atoms of a non-metal or metalloid to those atoms.", "The values leave out spin–orbit coupling.", "The remaining notes are on the crystal's structure and ground state.", "r²SCAN+rVV10 puts Cu's and Ag's filled d levels too high, so such a compound's gap is typically 0.6 to 1.1 eV too narrow, and can close."], "structure": {"cell": {"a": 5.834, "c": 10.883}, "sites": [["Ag", "2a", 0, 0, 0], ["Ga", "2b", 0, 0, 0.5], ["Sn", "2c", 0, 0.5, 0.25], ["Se", "8g", 0.2153, 0.2519, 0.6329]], "relaxed_in": "r²SCAN+rVV10", "starting_structure": "a calculated one from the Materials Project"}, "values": {"mean_charges_e": {"Ag": 0.3, "Ga": 1.06, "Sn": 1.26, "Se": -0.66}, "mean_basin_volumes_Å3": {"Ag": 23.1, "Ga": 14.6, "Sn": 21.2, "Se": 31.6}}, "ground_state": {"method": "r²SCAN+rVV10", "program": "our DFT code", "energy_above_hull_meV_per_atom": 10, "magnetic_order": "none"}, "run_times": {"this_property": ["Our DFT code, r²SCAN+rVV10 single point with Bader charges (7 atoms, 200 k-points): 27 s on 4 vCPUs (AMD EPYC)."]}}